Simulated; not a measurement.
{"series": "The Ti–Al system", "what_changes": "the share of Al, and with it the structure", "about": "These values are gathered from the members' own records, and the series may have further members that aren't given here. A pair of members is compared in the methods that have both. The methods disagree on it if two put it in opposite orders, each by more than any stated margin, and it's otherwise too close to tell if one is within that margin. Signs are counted likewise. A percentage is null where the mean size is within the margin. Agreement between methods doesn't show that they're right.", "quantities": [{"quantity": "the mean ρλ at 295 K, in 1e-16 Ω m²", "methods_and_checks": ["Plane-wave PAW DFT in our DFT code, on perfect crystals, each at its functional's own 0 K lattice."], "members": [{"member": "Cu (fcc), as the reference", "r²SCAN": 6.57, "PBEsol": 6.52, "RPBE": 6.92, "r²SCAN with spin–orbit coupling": 6.58, "LAK": 6.59, "TASK": 6.57, "HSE06": 6.58, "r²SCAN in VASP": 6.57}, {"member": "Ti (hcp)", "note": "Its lattice has imaginary harmonic phonons at 295 K in r²SCAN, of up to 1.9i meV. Whether the real crystal keeps this structure wasn't calculated. In HSE06 the program warned of a possible lower state, with a gap or unpaired spins, though true metals can get that warning too. A search of the primitive cell found none.", "r²SCAN": 11.9, "PBEsol": 11.2, "RPBE": 11.9, "r²SCAN with spin–orbit coupling": 11.9, "LAK": 12.3, "TASK": 12.3, "HSE06": 13.3, "r²SCAN in VASP": 12.1}, {"member": "Ti3Al (D019)"}, {"member": "TiAl (L10)", "r²SCAN": 9.07, "PBEsol": 8.63, "RPBE": 9.1, "r²SCAN with spin–orbit coupling": 9.07, "LAK": 9.16, "TASK": 9.18, "HSE06": 9.64, "r²SCAN in VASP": 9.16}, {"member": "Al2Ti (space group Cmmm)", "note": "In HSE06 the program warned of a possible lower state, with a gap or unpaired spins, though true metals can get that warning too. A search of the primitive cell found none.", "r²SCAN": 18.8, "PBEsol": 18.7, "RPBE": 19.3, "r²SCAN with spin–orbit coupling": 18.8, "LAK": 18.8, "TASK": 18.8, "HSE06": 18.7}, {"member": "Al3Ti (D022)", "note": "In HSE06 the program warned of a possible lower state, with a gap or unpaired spins, though true metals can get that warning too. A search of the primitive cell found none.", "r²SCAN": 14.3, "PBEsol": 14.4, "RPBE": 14.7, "r²SCAN with spin–orbit coupling": 14.3, "LAK": 14.3, "TASK": 14.3, "HSE06": 14.4}]}, {"quantity": "the bulk's mean phonon-limited resistivity at 295 K, in µΩ cm", "methods_and_checks": [{"for": ["Cu (fcc), as the reference", "Ti (hcp)"], "about": "Plane-wave PAW DFT in our DFT code, on perfect crystals, each at its functional's own 0 K lattice. The linearised Boltzmann equation was solved with harmonic phonons and their couplings from density-functional perturbation theory. It leaves out thermal expansion, anharmonicity, defects, and scattering by other electrons or by spins. A mean resistivity is that of the mean conductivity. A mean free path is the Fermi surface's ρλ over the resistivity, unless it's weighted by the current. This method passed its lab check on elemental metals. At room temperature the main method differed from the measured phonon-limited resistivities of 7 nonmagnetic cubic metals by 8% on average (6 too low), and gave no value for one hexagonal one. In the one magnet, whose scattering by spins it leaves out, it was 55% too low. It differed from less certain values for Ru by 13% on average (all too low)."}, {"for": ["Ti3Al (D019)", "TiAl (L10)", "Al2Ti (space group Cmmm)", "Al3Ti (D022)"], "about": "Plane-wave PAW DFT in our DFT code, on perfect crystals, each at its functional's own 0 K lattice. The linearised Boltzmann equation was solved with harmonic phonons and their couplings from density-functional perturbation theory. It leaves out thermal expansion, anharmonicity, defects, and scattering by other electrons or by spins. A mean resistivity is that of the mean conductivity. A mean free path is the Fermi surface's ρλ over the resistivity, unless it's weighted by the current. This method missed its lab check. At room temperature the main method differed from the measured phonon-limited resistivities of 10 compounds by a factor of 1.6 on average (7 too low). Studies of one compound can differ by 70%. It differed from 16 less certain values, most of which include defects' resistance, by a factor of 1.9 on average (15 too low)."}], "members": [{"member": "Cu (fcc), as the reference", "r²SCAN": 1.66, "PBEsol": 1.62, "RPBE": 1.87}, {"member": "Ti (hcp)", "note": "Its lattice has imaginary harmonic phonons at 295 K in r²SCAN, of up to 1.9i meV. Whether the real crystal keeps this structure wasn't calculated.", "PBEsol": 48.3, "RPBE": 45.1}, {"member": "Ti3Al (D019)"}, {"member": "TiAl (L10)", "r²SCAN": 16.4, "PBEsol": 18.8, "RPBE": 19.4}, {"member": "Al2Ti (space group Cmmm)", "r²SCAN": 15.9, "PBEsol": 17.9, "RPBE": 19.5}, {"member": "Al3Ti (D022)", "r²SCAN": 9.41, "PBEsol": 9.74, "RPBE": 10.8}]}, {"quantity": "the mean resistivity of a 10 nm square line with diffuse walls at 295 K, in µΩ cm", "methods_and_checks": ["Plane-wave PAW DFT in our DFT code, on perfect crystals, each at its functional's own 0 K lattice. Each film or square line is a flawless single crystal at 295 K, with the bulk's bands, and with walls that are assumed to scatter every electron diffusely. Grain boundaries, liners, surface states and confinement are left out, so the narrowest widths only show that model's limit. It's solved in the relaxation-time approximation, in which each state takes the transport time of the nearest patch of the Fermi surface in the bulk's full Boltzmann solution for scattering by phonons. A mean is over 192 evenly spread orientations, as for long grains in series. This model passed its lab check on elemental metals' films. With diffuse faces the main method differed from 16 measured rises in resistivity of thin single-crystal films, of 6 elemental metals and nearly all from one laboratory, by 39% on average (12 too low), where our limit for passing is 50%, and gave about half of the one magnet's. It differed from 12 less certain values by a factor of 1.5 on average. An earlier study of this model missed a stricter limit on more films. Lines are unchecked. No compound has a firm check."], "members": [{"member": "Cu (fcc), as the reference", "r²SCAN": 8.12, "PBEsol": 8.03, "RPBE": 8.68}, {"member": "Ti (hcp)", "note": "Its lattice has imaginary harmonic phonons at 295 K in r²SCAN, of up to 1.9i meV. Whether the real crystal keeps this structure wasn't calculated.", "PBEsol": 59.0, "RPBE": 56.2}, {"member": "Ti3Al (D019)"}, {"member": "TiAl (L10)", "r²SCAN": 26.8, "PBEsol": 28.9, "RPBE": 29.8}, {"member": "Al2Ti (space group Cmmm)", "r²SCAN": 36.1, "PBEsol": 38.0, "RPBE": 40.2}, {"member": "Al3Ti (D022)", "r²SCAN": 23.1, "PBEsol": 23.5, "RPBE": 24.8}]}]}